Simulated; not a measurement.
{"formula": "La15In4Ga", "space_group": "P4/mmm", "property": "orbital make-up of the electronic states", "method": {"name": "r²SCAN, with Löwdin's projections of the states", "program": "our DFT code", "known_error": "In our tests on 61 crystals, our DFT code and VASP agreed within 0.05 eV on a centre and 1 point on a share nine times in ten, but another choice of orbitals often changes a share by 10 to 60% of itself, and typically moves a centre by 0.1 eV, or by 0.3 for an early metal's d and 0.7 for a metal's p."}, "notes": ["Our DFT code projects the states on free atoms' orbitals, made orthogonal by Löwdin's method, and our own script averages over energy, so counts and shares are approximate.", "A shell's centre is the mean energy of the middle 80% of its filled states, over all its element's atoms, and its marks are the means around their 10% and 90% points. Its count includes its share of the bonds, so a formally empty shell has one too.", "Energies are from the Fermi level, and states are counted down to −12 eV, or −17 for La 5d, In 5s, In 5p, Ga 4s and Ga 4p. A shell may have gaps between its marks, so its centre is a mean and needn't be a level. Weight in a distant band can pull a mark far out, and the centre too.", "Densities of states are of both spins, and are converged to about 5%, except beside narrow peaks and in dips. Those at the Fermi level are averaged over about 0.1 eV, so beside a steep edge they take in its tail.", "The rest of the states lies in shells that aren't named, such as most elements' outer s, or in no orbital, as between the atoms. Most metals' empty p shells aren't projected on, so their neighbours' counts and shares take in part of that weight.", "The d shell of La is wide enough to take in part of the neighbours' states, so its weight in the filled states and at the Fermi level can be too high.", "The f shell of La is empty in the free atom, so its count is mixed in from other states, and its weight in the filled states and at the Fermi level depends much on the projection.", "These states are calculated without spin–orbit coupling, which would split In 5p."], "caution": "The crystal's structure or ground state is in some doubt; see the notes after the results.", "structure": {"cell": {"a": 5.05, "c": 25.232}, "sites": [["La", "1a", 0, 0, 0], ["La", "2e", 0, 0.5, 0.5], ["La", "2g", 0, 0, 0.1959], ["La", "2g", 0, 0, 0.3989], ["La", "4i", 0, 0.5, 0.0953], ["La", "4i", 0, 0.5, 0.2978], ["In", "2h", 0.5, 0.5, 0.197], ["In", "2h", 0.5, 0.5, 0.3988], ["Ga", "1c", 0.5, 0.5, 0]], "relaxed_in": "r²SCAN", "starting_structure": "a calculated one from the Alexandria database"}, "values": {"filled_shells": {"La 5d": {"electrons_per_atom": 2.3, "centre_eV": -1.05, "lower_mark_eV": -3.3, "upper_mark_eV": -0.2}, "La 4f": {"electrons_per_atom": 0.1, "centre_eV": -0.75, "lower_mark_eV": -2.1, "upper_mark_eV": -0.1}, "In 5s": {"electrons_per_atom": 1.2, "centre_eV": -5.16, "lower_mark_eV": -5.5, "upper_mark_eV": -4.5}, "In 5p": {"electrons_per_atom": 2.1, "centre_eV": -1.2, "lower_mark_eV": -2.0, "upper_mark_eV": -0.4}, "Ga 4s": {"electrons_per_atom": 1.2, "centre_eV": -5.63, "lower_mark_eV": -5.9, "upper_mark_eV": -4.9}, "Ga 4p": {"electrons_per_atom": 2.1, "centre_eV": -1.18, "lower_mark_eV": -2.0, "upper_mark_eV": -0.4}}, "states_at_the_fermi_level_per_eV_per_atom": 1.26, "mean_states_per_eV_per_atom_in_ranges_from_the_fermi_level": {"−1.5 to 0 eV": 1.27, "−0.3 to 0 eV": 1.1, "0 to 0.3 eV": 1.27, "0 to 1.5 eV": 1.4}, "shares_at_the_fermi_level_percent": {"La 5d": 74, "In 5p": 10, "La 4f": 8, "Ga 4p": 3, "the rest": 6}, "states_at_the_fermi_level_per_eV_per_atom_of_its_element": {"La 5d": 1.23, "La 4f": 0.13, "In 5s": 0.008, "In 5p": 0.62, "Ga 4s": 0.008, "Ga 4p": 0.67}}, "ground_state": {"method": "r²SCAN", "program": "our DFT code", "energy_above_hull_meV_per_atom": 21, "magnetic_order": "ferromagnetic", "kind_of_order_is_decided_in_this_method": false}, "notes_on_the_results": {"notes": ["Within 1.5 eV of the Fermi level the density of states, per eV and atom and averaged over about 0.1 eV, is highest (2.08) at +1.15 eV. Within 1.5 eV of the Fermi level it is lowest (0.89) at −0.30 eV.", "The remaining notes are on the crystal's structure and ground state.", "The magnetic order is undecided, since the lowest states are too close to rank with confidence. DFT often gives a metal weak moments that the real one lacks, so this one's may not be real."]}, "run_times": {"this_property": ["Our DFT code, r²SCAN single point with density of states, 2 runs (20 atoms, 507-point k-mesh for the density of states, spin-polarised): 3.2 min (147 k-points) and 4.7 min (363 k-points) on 16 vCPUs (AMD EPYC)."]}}